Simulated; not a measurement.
{"property": "binding of a point defect to a dislocation", "host": "SiC", "host_structure": "4H", "dislocation": "basal 90° Shockley partial", "burgers_vector": "1/3⟨1-100⟩, 1.78 Å long", "line": "⟨11-20⟩", "glide_plane": "(0001)", "core": "Si core", "form": "glide set, with the single-period reconstruction, which in r²SCAN lies 0.08 eV/Å above the lowest form found", "defect": "interstitial Ni", "series": ["Interstitials at the basal 90° Shockley partial (Si core; single period) in 4H-SiC, by defect", "Interstitial Ni at the dislocations of 4H-SiC, by dislocation"], "definition": "The defect's energy in the perfect crystal less that at its best place found at the core, each over the same cell without it, so that a positive value means attraction. The defect is defined by the atoms added and removed, and may take any shape. The main value has the Fermi level at the middle of each method's own gap, and on each side the charge that HSE06 makes stable there, among those found. The cores' own bands keep their filling.", "cell": "A periodic cell of 896 atoms, 12.3 Å long along the line, has two straight dislocations of opposite sign, joined by a ribbon of single Shockley stacking fault. Each lies 19 Å from the nearest other, and the cell was strained to cancel its mean stress, except along the line. The two cores are chemically unlike. One dislocation takes the defect.", "method": "Plane-wave PAW DFT in our DFT code, at 0 K, with no vibrations or spin–orbit coupling. Every run has a cutoff of 330 eV (the middle of its fade, and below the program's default for many elements) and Gaussian smearing of 0.01 eV. r²SCAN relaxed the structures, at its own lattice. The values in HSE06 and a dielectric-dependent r²SCAN hybrid (15.1% exact exchange, which is 1/ε∞ in r²SCAN) are single points on those. Each supercell's energy follows our DFT code's search for lower electronic states, magnetic ones included. The reference is a perfect supercell of 896 atoms with the same length along the line. Forces are under 0.02 eV/Å, at the k-point (¼, ¼, ¼). Charged cells have Kumagai and Oba's correction, with r²SCAN's static permittivity (a mean of 10.0), and the two cells are aligned by the potential at the atoms farthest from the cores. A charge counts only where our own test finds its carriers bound to the defect, and not spread through the cell or along a core. A carrier that only a hybrid's own relaxation would trap is missed.", "search": "At the core the learned potential PET-OMat made 96 relaxations, from unlike hollows and other places and from random leaps. At each charge of the main search another learned potential relaxed 76 starts. In 232 more in all, the interstitial had changed places with a near atom. DFT relaxed 17 structures: the lowest of those, and at other charges its own lowest and some with a bond opened. The perfect crystal was searched likewise, with 9 in DFT.", "known_errors": "This kind of calculation missed its small check against measurements. In Si, r²SCAN binds neutral O 44% and neutral B 90% more strongly than measured, and neutral Au 53% more weakly, though measurements average over sites. A weaker check of sites, mostly against images of nitride alloys, passed with 9 of 10: in eight cases in GaN, AlN and diamond (four from one experiment) r²SCAN puts the solute on the observed side of the core, as its size alone would, and in GaN it picks the dislocation that gathers more Al, but not the one that gathers more Mg. Binding energies in other hosts, and the charge levels, are unchecked. In 15 repeats, a cell with 1.8 times the atoms changed r²SCAN's binding by 0.025 eV (3%) on average, and by up to 0.08 eV (20%) for a charged dopant in GaAs. In 5, a longer line changed it by 0.016 eV (1%) on average. In 29 random cases, two searches from different seeds, one twice as wide and neither with exchanges of atoms, gave main values within 0.05 eV in 25. For a vacancy and an interstitial in SiC they differed by 0.6 and 0.7 eV (19 and 66%). In 6 cases the energy at some charge differed by over 0.1 eV, so the other charges and the levels are less sure. On 67 bindings in 14 semiconductors, r²SCAN in VASP differed by 0.024 eV (2%) on average, and at most by 0.18 eV (43%), for Cu in InP. That leaves out five in which VASP ended in another spin state, and those in which it gave no value. In 58 tests of r²SCAN, PBEsol and RPBE on small cells, these settings gave forces within 0.5% of those at 600 eV with the default cores.", "doubts": ["Some of these results are doubtful; see the notes after them."], "charge": {"at_the_core": 0, "in_the_perfect_crystal": 0}, "binding_energy_eV": {"r²SCAN": 1.73, "HSE06": 1.62, "dielectric-dependent r²SCAN hybrid": 1.7}, "agreement": "All find attraction. They span 0.11 eV, or 7% of their mean size.", "by_charge": {"+2": {"r²SCAN at the core": "3 C + 4 Si at 2.03–2.32 Å, 0.0 μB", "r²SCAN in the perfect crystal": "6 C + 6 Si at 2.08–2.56 Å, 2.0 μB, and metastable, as freeing carriers to a band gains 0.13 eV"}, "+1": {"r²SCAN at the core": "3 C + 5 Si at 1.97–2.42 Å, 1.0 μB", "r²SCAN in the perfect crystal": "4 C + 5 Si at 1.90–2.36 Å, 1.0 μB", "binding_eV": {"r²SCAN": 2.38, "HSE06": 2.17}}, "0": {"r²SCAN at the core": "3 C + 5 Si at 1.99–2.44 Å, 0.0 μB", "r²SCAN in the perfect crystal": "4 C + 6 Si at 1.98–2.27 Å, 0.0 μB", "binding_eV": {"r²SCAN": 1.73, "HSE06": 1.62}}, "−1": {"r²SCAN at the core": "2 C + 4 Si at 1.94–2.30 Å, 1.0 μB", "r²SCAN in the perfect crystal": "not calculated"}, "−2": {"r²SCAN at the core": "3 C + 4 Si at 2.01–2.47 Å, 0.0 μB, but not stable while the clean core is neutral, so the core itself may hold these carriers", "r²SCAN in the perfect crystal": "leaves electrons in a band"}}, "charge_levels": {"about": "Transitions between the charges that count, in eV above the perfect crystal's valence edge, so with no shallow, hydrogen-like ones. HSE06 has only the charges that r²SCAN makes stable in or near its gap, at the core or in the crystal. The core's are given only within the window in which the clean core stays neutral, as judged by the clean array's bands and by opening a bond to trap two carriers.", "r²SCAN": {"crystal's_gap": 2.61, "in_the_perfect_crystal": {"+1/0": 0.23}, "window": [0.51, 2.07], "at_the_core": {"+2/+1": 0.76, "+1/0": 0.88, "0/−1": 1.78}, "binding_eV_with_the_Fermi_level_at_the_window's_ends": [2.35, 2.02]}, "HSE06": {"crystal's_gap": 3.14, "in_the_perfect_crystal": {"+2/+1": 0.38, "+1/0": 0.7}, "window": [0.76, 2.61], "at_the_core": {"+2/+1": 1.18, "+1/0": 1.25, "0/−1": 2.27}, "binding_eV_with_the_Fermi_level_at_the_window's_ends": [2.53, 1.96]}}, "by_place": {"about": "r²SCAN's binding at each unlike place that it relaxed, with the charge 0 there and in the perfect crystal.", "columns": ["x from the core's middle (Å)", "y", "the clean site's volume (% over the crystal's)", "nearest atoms", "binding (eV)"], "rows": [[-0.2, -0.7, 9.3, "3 C + 5 Si at 1.99–2.44 Å", 1.73], [2.4, -0.7, 1.8, "3 C + 5 Si at 2.04–2.53 Å", 1.44], [-2.6, -0.5, 3.4, "4 C + 4 Si at 2.02–2.33 Å", 1.23], [-0.4, -2.3, 8.1, "3 C + 3 Si at 1.90–2.31 Å", 1.18], [-0.2, -0.5, 8.1, "3 C + 4 Si at 1.99–2.41 Å", 1.01]]}, "structures_in_r²SCAN": {"about": "Of the main states. Atoms are given in Å from the guest, with z along the line, and at the core y normal to (0001). The crystal's nearest neighbours are 1.89 Å apart. An interstitial's clean site is the six nearest atoms of the clean cell. A Löwdin charge depends on its basis, and suits only a comparison of the two places.", "clean_core": {"period_ang": 3.08, "in_6.16_ang_of_line": {"rings_of_3_4_5_or_7_atoms": {"5": 2, "7": 6}, "atoms_without_their_four_usual_neighbours": {"Si bonded to 3 C and 1 Si": 4}}, "shortest_and_longest_bonds_ang": {"Si–C": [1.84, 2.02], "Si–Si": [2.39, 2.39]}, "least_and_greatest_bond_angle_deg": [95, 134]}, "at_the_core": {"ang_from_the_core's_middle": 0.7, "side": "away from the extra half-plane (stretched)", "clean_site's_Voronoi_volume_percent_over_the_crystal's": 9.3, "electron's_potential_energy_at_the_clean_site_over_the_far_atoms'_eV": -0.04, "nearest_atoms": "3 C + 5 Si at 1.99–2.44 Å", "host_atoms_that_moved_over_0.3_bonds": 0, "Lowdin_charge_e": 0.64, "moment_added_to_the_cell_muB": 0.0, "atoms": ["Ni 0.00 0.00 0.00", "C -1.86 0.71 -0.08", "C 0.86 -1.76 -0.35", "Si -1.70 -1.19 -0.20", "Si 1.41 1.49 -0.63", "Si -0.93 1.42 1.56", "Si -0.99 1.40 -1.61", "C 2.11 0.70 1.00", "Si 1.76 -1.20 1.20", "Si 1.73 -1.16 -1.92", "C 2.14 0.71 -2.13", "Si 1.29 1.44 2.51", "C -2.32 -1.89 1.37", "C 0.63 -1.73 2.74", "Si -1.34 -1.19 2.85"]}, "in_the_perfect_crystal": {"nearest_atoms": "4 C + 6 Si at 1.98–2.27 Å", "host_atoms_that_moved_over_0.3_bonds": 0, "Lowdin_charge_e": 0.68, "moment_added_to_the_cell_muB": 0.0, "relaxation_volume_from_the_cell's_pressure_ang3": 8.6, "atoms": ["Ni 0.00 0.00 0.00", "C 1.87 0.64 0.00", "C -0.94 0.64 -1.62", "C -0.94 0.64 1.62", "C 0.00 -2.00 0.00", "Si 0.92 1.29 -1.60", "Si 0.92 1.29 1.60", "Si -1.85 1.29 0.00", "Si 1.84 -1.33 0.00", "Si -0.92 -1.33 -1.59", "Si -0.92 -1.33 1.59"]}}, "notes_on_the_results": {"doubts": ["With the guest taken out again, the dislocation relaxed up to 0.33 eV below the clean cell in r²SCAN. In every method such a fall is taken off the binding of each state whose core has changed in that way, which the main one's hasn't. A state that is only about halfway there is unsure by the whole fall, and a level includes any difference between its two charges' falls."]}, "run_times": ["r²SCAN relaxation of the host alone in the dipole's cell, with a search for lower electronic states, in our DFT code (896 atoms): 529 s on 32 vCPUs (AMD EPYC).", "a search of a defect's sites and shapes, with the learned potential PET-OMat, 2 runs (896 atoms): 321 to 432 s each on 16 vCPUs (AMD EPYC, Intel Xeon).", "r²SCAN relaxation of the defect in the dipole's cell, with a search for lower electronic states, in our DFT code, 17 runs (897 atoms): 57 to 80 s each on one H100.", "relaxations with a learned potential, and not DFT, 16 runs (897 atoms): 9 to 39 s each on one shared H100.", "r²SCAN relaxation of the host after the guest has left, in the dipole's cell, with a search for lower electronic states, in our DFT code, 4 runs (896 atoms): 32 to 36 s each on one H100.", "HSE06 single point of the defect in the dipole's cell, with a search for lower electronic states, in our DFT code, 4 runs (897 atoms): 82 to 89 s each on one H100.", "HSE06 single point of the host alone in the dipole's cell, with a search for lower electronic states, in our DFT code (896 atoms): 61 s on one H200.", "r²SCAN relaxation of carriers that the clean core traps, in the dipole's cell, with a search for lower electronic states, in our DFT code, 2 runs (896 atoms): 951 to 1,239 s each on 32 vCPUs (AMD EPYC).", "HSE06 single point of carriers that the clean core traps, in the dipole's cell, with a search for lower electronic states, in our DFT code (896 atoms): 58 s on one H100.", "dielectric-dependent r²SCAN hybrid single point of the defect in the dipole's cell, with a search for lower electronic states, in our DFT code (897 atoms): 111 s on one H100.", "dielectric-dependent r²SCAN hybrid single point of the host alone in the dipole's cell, with a search for lower electronic states, in our DFT code (896 atoms): 83 s on one H100.", "r²SCAN relaxation of the host alone in the perfect supercell, with a search for lower electronic states, in our DFT code (896 atoms): 455 s on 32 vCPUs (AMD EPYC).", "r²SCAN relaxation of the defect in the perfect supercell, with a search for lower electronic states, in our DFT code, 9 runs (897 atoms): 41 to 93 s each on one H100.", "HSE06 single point of the defect in the perfect supercell, with a search for lower electronic states, in our DFT code, 3 runs (897 atoms): 78 to 133 s each on one H100.", "HSE06 single point of the host alone in the perfect supercell, with a search for lower electronic states, in our DFT code (896 atoms): 61 s on one H200.", "dielectric-dependent r²SCAN hybrid single point of the defect in the perfect supercell, with a search for lower electronic states, in our DFT code (897 atoms): 101 s on one H100.", "dielectric-dependent r²SCAN hybrid single point of the host alone in the perfect supercell, with a search for lower electronic states, in our DFT code (896 atoms): 88 s on one H100."]}